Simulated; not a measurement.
{"formula": "Ba2AgGa3Ge4", "space_group": "P-4m2", "property": "relaxed structure and formation energy", "method": {"name": "r²SCAN", "program": "dft", "known_error": "On alloys and other crystals with few anions or none in our tests, it missed measured formation enthalpies by 0.05 eV per atom and volumes by 1.5% on average. Its competing phases and elements may have used any of our builds. Put on one zero, their energies agreed within 0.13 meV per atom in nine of ten, but about one magnetic run in fifty ended in another state."}, "notes": ["A learned potential took the relaxation's first steps, and DFT finished it. No distortion of lower symmetry was looked for, except any that an order of spins or orbitals brings, so the crystal may be unstable against one.", "The hull is built from a list of measured and predicted phases of these elements, in the same method. Most of those were relaxed by a learned potential and then loosely by DFT, which in a few left the potential's cell as it was.", "In our tests the cohesive energies of 22 transition metals missed by 0.4 eV per atom on average, and a compound carries its elements' errors in proportion.", "The states at the Fermi level are averaged over about 0.1 eV.", "A label such as Ga1 counts that element's sites, in the structure's order.", "The formation energy is relative to bcc Ba, fcc Ag, α-Ga and diamond Ge.", "Our list of phases has no other structure of this formula, so none was compared."], "values": {"formation_energy_eV_per_atom": -0.4, "energy_above_hull_meV_per_atom": 62, "cohesive_energy_eV_per_atom": 3.5, "band_gap_eV": 0.0, "states_at_fermi_level_per_eV_per_atom": 0.35, "unenhanced_sommerfeld_coefficient_mJ_per_K2_per_mol_of_atoms": 0.82, "density_g_per_cm3": 6.41, "volume_Å3_per_atom": 22.87, "magnetic_order": "none", "dimensions_of_bonding": 3, "is_polar": false, "nearest_neighbours_Å": {"Ga–Ge": 2.56, "Ag–Ge": 2.71, "Ba–Ag": 3.48}, "neighbours": {"Ba": "2 Ag at 3.48 Å, 6 Ga (2 at 3.48 and 4 at 3.59 Å) and 8 Ge (4 at 3.50 and 4 at 3.55 Å) [1 more Ge at 3.90 Å]", "Ag": "4 Ge at 2.71 Å, 4 Ga at 3.33 Å and 4 Ba at 3.48 Å", "Ga1": "4 Ge at 2.71 Å, 4 Ag at 3.33 Å and 4 Ba at 3.48 Å", "Ga2": "5 Ge (1 at 2.56 and 4 at 2.67 Å) and 4 Ba at 3.59 Å", "Ge1 and Ge2": "4 Ga at 2.67 Å, 4 Ge at 3.33 Å and 4 Ba at 3.50 Å", "Ge3": "3 Ga (1 at 2.56 and 2 at 2.71 Å), 2 Ag at 2.71 Å and 4 Ba at 3.55 Å [1 more Ba at 3.90 Å]"}, "lowest_mixture_of_other_formulas": [{"formula": "BaGa2Ge2", "space_group": "Pnma", "share_of_atoms": 0.75, "formation_energy_eV_per_atom": -0.49, "structure_is_by_analogy": true}, {"formula": "BaGe2", "space_group": "Pnma", "share_of_atoms": 0.15, "formation_energy_eV_per_atom": -0.631, "structure_is_from": "the Materials Project"}, {"formula": "Ag", "share_of_atoms": 0.1}], "energy_above_that_mixture_meV_per_atom": 62}, "structure": {"cell": {"a": 4.709, "c": 10.312}, "sites": [["Ba", "2g", 0, 0.5, 0.2486], ["Ag", "1a", 0, 0, 0], ["Ga", "1b", 0.5, 0.5, 0], ["Ga", "2g", 0, 0.5, 0.6221], ["Ge", "1c", 0.5, 0.5, 0.5], ["Ge", "1d", 0, 0, 0.5], ["Ge", "2g", 0, 0.5, 0.8702]], "relaxed_in": "r²SCAN", "before_relaxation": {"source": "a calculated one from the Alexandria database", "space_group": "P-4m2", "cell": {"a": 4.738, "c": 10.51}, "sites": [["Ba", "2g", 0, 0.5, 0.2491], ["Ag", "1a", 0, 0, 0], ["Ga", "1b", 0.5, 0.5, 0], ["Ga", "2g", 0, 0.5, 0.6236], ["Ge", "1c", 0.5, 0.5, 0.5], ["Ge", "1d", 0, 0, 0.5], ["Ge", "2g", 0, 0.5, 0.8704]]}}, "notes_on_the_results": {"notes": ["No moments survive from a start with parallel spins."]}, "run_times": {"relaxation_and_ground_state": ["The learned potential PET-MAD, first guess at the structure, which DFT may not use (10 atoms): 11 s on 4 vCPUs (AMD EPYC).", "r²SCAN single point, 4 runs (10 atoms): from 13 s (144 k-points, light settings) to 25 s (384 k-points) on 4 vCPUs (AMD EPYC), summing to 80 s.", "r²SCAN relaxation (10 atoms, 192 k-points, 6 steps): 13 s on 16 vCPUs (AMD EPYC).", "r²SCAN single point with band energies (10 atoms, 196 k-points, bands at 121 k-points): 16 s on 16 vCPUs (AMD EPYC).", "Together these used 14 vCPU-minutes."]}}